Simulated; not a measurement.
{"formula": "AgCNH2S2", "space_group": "I-42d", "property": "refractive index and optical absorption", "method": {"name": "r²SCAN by independent particles, moved to HSE06's gap, without excitons, local fields, phonons or spin–orbit coupling", "program": "dft", "known_error": "In our tests on 54 crystals with direct gaps over 1.2 eV, it missed the refractive index measured below the gap by 3% on average, while Abbe numbers were about a quarter too high, and absorption near the edge was often only half the measured."}, "notes": ["Local fields, which are strong in a molecule or a molecular ion, would lower the index most along its bonds, and can halve the birefringence.", "The onsets share the error of HSE06's gap. In our tests on 80 compounds of Cu or Ag, HSE06 missed the measured gap by 0.35 eV on average, and was usually too narrow.", "Coordinates of k are in the reciprocal axes of the conventional cell.", "The remaining notes are on the crystal's structure and ground state.", "r²SCAN puts Cu's and Ag's filled d levels too high, so such a compound's gap is typically 0.6 to 1.1 eV too narrow, and can close."], "values": {"refractive_index_at_long_wavelengths": 2.24, "electronic_permittivity": 5.0, "refractive_index_at_589_nm": 2.36, "refractive_index_at_589_nm_by_polarisation": {"across c": 2.4, "along c": 2.27}, "birefringence_at_long_wavelengths": 0.125, "birefringence_at_589_nm": 0.136, "abbe_number": 13, "onset_of_direct_absorption_at_1_per_μm_eV": 3.13, "onset_above_band_gap_eV": 0.17, "onset_of_direct_absorption_at_10_per_μm_eV": 3.59, "direct_absorption_at_589_nm_per_μm": 0, "efficiency_of_an_ideal_solar_cell_0.5_μm_thick_by_direct_absorption_percent": 3.2}, "structure": {"cell": {"a": 8.057, "c": 12.046}, "sites": [["Ag", "8c", 0, 0, 0.151], ["C", "8d", 0.369, 0.25, 0.125], ["N", "8d", 0.5327, 0.25, 0.125], ["H", "16e", 0.0975, 0.6558, 0.589], ["S", "16e", 0.1006, 0.734, 0.9509]], "relaxed_in": "r²SCAN", "starting_structure": "a calculated one from the Materials Project"}, "ground_state": {"method": "r²SCAN", "program": "dft", "energy_above_hull_meV_per_atom": 76, "magnetic_order": "none"}, "notes_on_the_results": {"notes": ["Every transition is moved up by 0.78 eV, which makes the least direct gap 3.04 eV, as in HSE06. The band gap in HSE06 is 2.96 eV, and without phonons nothing is absorbed between the two.", "The transition across r²SCAN's least direct gap, at a point near k = (0, 0, 0.49), is weak: its Kane energy 2|p|²/m is 0.21 eV, as a mean over polarisations (0.32 across c and 0.00 along c). That is summed over the 2 transitions within about 0.03 eV of the lowest. The first transition at that point whose mean Kane energy is 1 eV or more lies 0.92 eV higher.", "The polarisations' onsets lie close together: their spread, from where one reaches 1 per μm to where all do, is 0.02 eV.", "Up to 10 eV, the mean ε₂, smoothed, has peaks of 6.9 at 4.9 eV, 4.8 at 7.7 eV and 4.8 at 8.8 eV.", "Sunlight (AM1.5G) offers 2.1 mA/cm² above the band gap of 2.96 eV, of which a film 500 nm thick on a mirror, with no reflection at its front, absorbs 1.3 by direct transitions. With only the radiative loss of a perfect absorber with that gap, a film's efficiency would be 3.2%."]}, "run_times": {"this_property": ["HSE06 single point with band energies (28 atoms, 3×3×3 k-mesh, bands at 7 k-points): 55 s on 16 vCPUs (AMD EPYC).", "r²SCAN single point with independent-particle optics, 2 runs (28 atoms, 75 k-points): 48 s (1 k-point for the optics, 40 empty bands) and 8.2 min (84 empty bands) on 4 vCPUs (AMD EPYC).", "Together these used 51 vCPU-minutes."]}}